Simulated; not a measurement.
{"formula": "MgPdTe", "space_group": "Pnma", "property": "orbital make-up of the electronic states", "method": {"name": "r²SCAN, with Löwdin's projections of the states", "program": "our DFT code", "known_error": "In our tests on 61 crystals, our DFT code and VASP agreed within 0.05 eV on a centre and 1 point on a share nine times in ten, but another choice of orbitals often changes a share by 10 to 60% of itself, and typically moves a centre by 0.1 eV, or by 0.3 for an early metal's d and 0.7 for a metal's p."}, "notes": ["Our DFT code projects the states on free atoms' orbitals, made orthogonal by Löwdin's method, and our own script averages over energy, so counts and shares are approximate.", "A shell's centre is the mean energy of the middle 80% of its filled states, over all its element's atoms, and its marks are the means around their 10% and 90% points. Its count includes its share of the bonds, so a formally empty shell has one too.", "Energies are from the Fermi level, and states are counted down to −12 eV, or −17 for Te 5s and Te 5p. A shell may have gaps between its marks, so its centre is a mean and needn't be a level. Weight in a distant band can pull a mark far out, and the centre too.", "Densities of states are of both spins, and are converged to about 5%, except beside narrow peaks and in dips. Those at the Fermi level are averaged over about 0.1 eV, so beside a steep edge they take in its tail.", "The rest of the states lies in shells that aren't named, such as most elements' outer s, or in no orbital, as between the atoms. Most metals' empty p shells aren't projected on, so their neighbours' counts and shares take in part of that weight.", "These states are calculated without spin–orbit coupling, which would split Te 5p."], "caution": "The crystal's structure or ground state is in some doubt; see the notes after the results.", "values": {"filled_shells": {"Pd 4d": {"electrons_per_atom": 9.5, "centre_eV": -3.5, "lower_mark_eV": -5.3, "upper_mark_eV": -1.8}, "Te 5s": {"electrons_per_atom": 1.8, "centre_eV": -12.53, "lower_mark_eV": -12.9, "upper_mark_eV": -8.2}, "Te 5p": {"electrons_per_atom": 4.9, "centre_eV": -4.1, "lower_mark_eV": -6.3, "upper_mark_eV": -1.2}}, "states_at_the_fermi_level_per_eV_per_atom": 0.021, "mean_states_per_eV_per_atom_in_ranges_from_the_fermi_level": {"−1.5 to 0 eV": 0.32, "−0.3 to 0 eV": 0.032, "0 to 0.3 eV": 0.042, "0 to 1.5 eV": 0.26}, "shares_at_the_fermi_level_percent": {"Te 5p": 55, "Pd 4d": 24, "Te 5s": 6, "the rest": 16}, "states_at_the_fermi_level_per_eV_per_atom_of_its_element": {"Pd 4d": 0.015, "Te 5s": 0.004, "Te 5p": 0.034}}, "structure": {"cell": {"a": 9.044, "b": 4.411, "c": 6.426}, "sites": [["Mg", "4c", 0.1342, 0.25, 0.2563], ["Pd", "4c", 0.3912, 0.25, 0.4788], ["Te", "4c", 0.1301, 0.25, 0.716]], "relaxed_in": "r²SCAN", "starting_structure": "a calculated one from the Alexandria database"}, "ground_state": {"method": "r²SCAN", "program": "our DFT code", "energy_above_hull_meV_per_atom": 97, "magnetic_order": "none"}, "notes_on_the_results": {"notes": ["Within 1.5 eV of the Fermi level the density of states, per eV and atom and averaged over about 0.1 eV, is highest (0.67) at the lower end of that range. Within 1.5 eV of the Fermi level it is lowest (0.012) at −0.05 eV.", "The remaining notes are on the crystal's structure and ground state.", "Another structure of this formula, one from OQMD in space group F-43m, lies 59 meV per atom below the crystal.", "The ground state's bands, in r²SCAN, touch or overlap only slightly, and that functional can close a real gap."]}, "run_times": {"this_property": ["Our DFT code, r²SCAN single point with density of states (12 atoms, 192 k-points, 1,200-point k-mesh for the density of states): 49 s on 16 vCPUs (Intel Xeon)."]}}